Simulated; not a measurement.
{"material": "amorphous Ge₂₄Se₇₆", "family": "selector and phase-change alloys", "design": {"base": "Se", "second": "Ge", "second_percent": 24, "third": null, "third_percent": 0, "fourth": null, "fourth_percent": 0}, "nominal_atomic_percent": {"Ge": 24.0, "Se": 76.0}, "method": "One cell of this glass, which learned potentials quenched from the melt and DFT then relaxed. One cell's values scatter about the glass's. The melts were cooled under a load, which was chosen to bring six trial glasses near their measured densities. So fast a quench leaves more disorder than a real glass has, and the composition may really crystallise or unmix. VASP then calculated the cells in r²SCAN+rVV10 at one k-point, without spin. A cell counts as relaxed if no force is over 0.15 eV/Å. A learned potential proposes how the ions follow a strain or a field, and directions in which it slides are pinned. That can leave one cell's modulus a fifth too high. The moduli are Voigt's averages, an upper bound. Neighbours are counted within 0.4 Å of the sum of their covalent radii but not across four-membered rings, and their means are over the atoms. The mean bond length averages each kind of bond's median. The formation energy is from the elements' crystals and molecules, whose runs had their own cutoff and k-meshes, with no correction. The electrons' responses are plain r²SCAN's. The spectrum is of independent electrons on a finer mesh, with the empty bands raised by HSE06's shift. Tauc's line is fitted where α is 100,000 to 400,000 per cm. The index is at 1550 nm, from that spectrum alone. The index leaves out the defects' absorption, below the Tauc gap or under 0.25 eV in r²SCAN. A nearly gapless cell's index can be a fifth from the others'.", "check_against_measurements": {"summary": "Against measurements on chalcogenide films and glasses, this method's mean error, and its root-mean-square error in a change, were: density 3% low and 4% (32 cases, and 1 with no value); Young's modulus 14% low and 20% (32 cases); index 7% high and 11% (18 cases); dielectric constant κ 4% high and 24% (8 cases, and 2 with no value); Tauc gap 22% low and 29% (27 cases). Over amorphous materials of all sorts, they were 1% high and 2% for 50 bond lengths, and 1% high and 13% for 53 coordination numbers. Between like materials the Tauc gap did no better than predicting no change. There were too few cases to judge dielectric constant κ. No formation energy or thermal conductivity was compared.", "properties": {"density": {"bar": "met", "least_change_taken_as_resolved": "10%"}, "Young's modulus": {"bar": "missed, with an error in a change of 20%, against a bar of 13% and 44% for predicting no change", "least_change_taken_as_resolved": "22%"}, "refractive index": {"bar": "missed, with an error in a change of 11%, against a bar of 3.5% and 22% for predicting no change", "least_change_taken_as_resolved": "13%"}, "mean bond length": {"bar": "missed, with an error in a change of 2.7% among films, against a bar of 2% and 22% for predicting no change", "least_change_taken_as_resolved": "4%"}, "mean coordination number": {"bar": "missed, with an error in a change of 13% (15% among films), against a bar of 10% and 69% for predicting no change", "least_change_taken_as_resolved": "17%"}}, "failed": {"Tauc gap, between like materials": "an error in a change of 29%, against a bar of 9% and 24% for predicting no change"}}, "atoms_in_the_cell": {"Ge": 24, "Se": 76}, "density_g_per_cm3": 4.113, "youngs_modulus_gpa": 14.639, "mean_coordination": 2.48, "mean_bond_length_angstrom": 2.376, "formation_energy_ev_per_atom": -0.123, "bulk_modulus_gpa": 11.788, "shear_modulus_gpa": 5.661, "failures": [], "structure_from_the_learned_potential": {"cubic_cell_side_angstrom": 14.701, "positions_angstrom": {"Ge": [[1.16, 6.15, 4.491], [9.224, 7.938, 13.043], [13.68, 4.039, 10.213], [10.108, 13.482, 11.591], [4.984, 4.238, 10.093], [13.69, 12.796, 2.975], [5.24, 11.695, 0.852], [11.36, 6.497, 11.445], [7.213, 9.614, 14.649], [7.536, 8.893, 5.723], [5.202, 14.233, 5.041], [9.382, 6.345, 3.993], [2.89, 14.032, 6.886], [6.656, 13.264, 10.187], [2.117, 3.121, 0.756], [2.045, 4.7, 12.021], [10.848, 13.512, 4.829], [8.588, 3.584, 1.235], [3.634, 13.058, 10.413], [13.749, 4.496, 6.539], [5.549, 2.089, 0.72], [12.535, 11.233, 11.247], [12.707, 5.078, 2.942], [12.848, 0.274, 9.836]], "Se": [[12.007, 11.121, 13.577], [0.3, 9.703, 2.672], [8.41, 4.242, 3.57], [11.41, 7.042, 3.013], [4.853, 9.513, 14.695], [8.235, 10.013, 12.543], [4.307, 1.199, 6.509], [1.828, 13.493, 8.907], [3.221, 2.93, 10.978], [3.737, 6.02, 13.043], [10.679, 0.861, 10.575], [1.078, 3.344, 6.982], [7.864, 13.538, 12.219], [14.277, 0.704, 0.53], [9.379, 8.355, 7.14], [12.089, 12.946, 6.826], [12.473, 10.756, 2.919], [4.764, 6.815, 4.612], [13.923, 13.174, 10.977], [4.903, 2.725, 2.956], [2.759, 7.89, 4.052], [2.2, 8.759, 12.235], [5.11, 6.387, 11.185], [7.152, 3.183, 10.304], [13.12, 0.244, 7.428], [12.097, 3.609, 1.147], [12.055, 7.776, 9.516], [6.92, 0.171, 0.443], [5.523, 7.857, 6.561], [10.476, 11.615, 10.174], [1.026, 14.523, 5.436], [1.475, 10.692, 11.12], [7.551, 11.412, 1.451], [13.632, 9.28, 10.376], [0.652, 8.469, 13.926], [6.671, 4.001, 14.577], [4.517, 4.552, 7.807], [14.354, 6.753, 6.209], [11.302, 13.353, 13.672], [12.279, 14.665, 3.317], [7.846, 13.814, 8.189], [0.67, 4.184, 13.87], [12.248, 4.279, 8.337], [8.125, 7.46, 0.386], [0.416, 12.337, 4.862], [7.642, 2.979, 8.016], [0.658, 5.739, 10.372], [8.997, 6.305, 11.354], [5.023, 13.407, 13.989], [5.253, 11.36, 9.978], [0.501, 2.1, 2.192], [8.056, 8.268, 3.519], [2.054, 3.934, 4.9], [1.517, 10.097, 0.785], [5.021, 0.254, 10.507], [0.327, 13.261, 1.02], [9.029, 1.299, 1.402], [9.127, 0.42, 5.4], [12.127, 4.291, 11.95], [10.329, 4.755, 0.137], [2.49, 12.434, 12.407], [3.501, 1.577, 14.343], [9.592, 6.135, 6.406], [6.786, 5.066, 7.294], [4.387, 12.331, 6.243], [3.548, 4.484, 2.146], [8.683, 11.778, 7.452], [10.256, 11.452, 3.889], [11.59, 7.883, 13.359], [3.8, 11.885, 2.732], [0.116, 5.989, 2.362], [14.628, 1.865, 10.303], [7.405, 11.25, 5.506], [7.311, 0.04, 3.95], [12.514, 3.555, 4.75], [3.949, 14.218, 2.977]]}}, "structure_relaxed_by_dft": {"cubic_cell_side_angstrom": 14.623, "positions_angstrom": {"Ge": [[1.291, 6.125, 4.609], [9.174, 7.961, 12.931], [13.635, 4.044, 10.2], [10.084, 13.422, 11.48], [4.976, 4.179, 10.198], [13.646, 12.754, 2.921], [5.08, 11.671, 0.664], [11.271, 6.474, 11.298], [7.086, 9.55, 14.564], [7.637, 8.895, 5.662], [5.199, 14.06, 4.839], [9.373, 6.351, 3.928], [2.987, 13.634, 6.752], [6.596, 13.251, 10.13], [2.118, 3.173, 0.839], [1.995, 4.723, 12.054], [10.735, 13.447, 4.944], [8.552, 3.653, 1.175], [3.604, 12.879, 10.342], [13.736, 4.502, 6.577], [5.526, 2.138, 0.724], [12.578, 11.204, 11.121], [12.718, 5.146, 2.949], [12.808, 0.371, 9.711]], "Se": [[12.155, 11.19, 13.477], [13.948, 9.195, 2.557], [8.406, 4.246, 3.524], [11.375, 7.091, 2.917], [4.738, 9.465, 14.414], [8.208, 10.064, 12.531], [4.311, 0.974, 6.449], [1.838, 13.145, 8.74], [3.111, 2.939, 10.97], [3.714, 5.972, 13.101], [10.61, 0.865, 10.42], [1.096, 3.288, 7.034], [7.842, 13.525, 12.135], [14.14, 0.835, 0.603], [9.546, 8.397, 6.985], [11.877, 12.944, 6.962], [12.215, 10.924, 2.347], [4.852, 6.781, 4.795], [13.893, 13.181, 10.825], [4.928, 2.725, 2.985], [2.898, 7.835, 4.064], [2.007, 8.701, 12.326], [5.118, 6.343, 11.263], [7.129, 3.106, 10.446], [13.122, 0.284, 7.353], [12.052, 3.631, 1.2], [12.047, 7.668, 9.354], [6.959, 0.301, 0.344], [5.644, 7.994, 6.639], [10.417, 11.453, 10.19], [1.196, 14.104, 5.236], [1.372, 10.609, 11.092], [7.336, 11.353, 1.47], [13.602, 9.204, 10.267], [0.304, 8.334, 13.823], [6.607, 4.09, 14.5], [4.516, 4.471, 7.898], [14.391, 6.766, 6.294], [11.38, 13.402, 13.506], [12.13, 14.537, 3.349], [7.846, 13.822, 8.172], [0.624, 4.201, 13.899], [12.196, 4.255, 8.33], [8.084, 7.426, 0.35], [0.347, 11.944, 4.727], [7.599, 2.765, 8.156], [0.615, 5.808, 10.429], [8.892, 6.309, 11.262], [4.966, 13.369, 13.701], [5.312, 11.272, 9.87], [0.494, 2.183, 2.288], [8.016, 8.266, 3.436], [2.112, 3.894, 4.963], [1.013, 9.704, 1.085], [4.884, 0.244, 10.422], [0.396, 13.355, 1.053], [9.02, 1.362, 1.318], [9.003, 0.459, 5.358], [11.988, 4.263, 11.864], [10.346, 4.805, 0.129], [2.588, 12.31, 12.416], [3.451, 1.588, 14.337], [9.616, 6.152, 6.318], [6.794, 4.812, 7.343], [4.596, 12.04, 5.983], [3.595, 4.525, 2.206], [8.614, 11.697, 7.657], [10.011, 11.278, 4.194], [11.543, 7.92, 13.16], [3.569, 11.859, 2.475], [0.253, 6.055, 2.455], [14.621, 1.89, 10.235], [7.75, 11.375, 5.419], [7.286, 0.015, 3.787], [12.497, 3.635, 4.753], [3.93, 14.161, 2.791]]}}, "run_times": ["melt and quench on a learned NEP in LAMMPS, and an anneal on PET-MAD-S 1.6, 6 runs (100 atoms): 842 to 1,371 s each on 4 vCPUs (AMD EPYC).", "r²SCAN+rVV10 relaxation in VASP, 6 runs (100 atoms): 357 to 792 s each on 16 vCPUs (AMD EPYC, Intel Xeon).", "r²SCAN response to a field in VASP, 4 runs (100 atoms): 1,113 to 3,768 s each on 16 vCPUs (AMD EPYC, Intel Xeon).", "r²SCAN+rVV10 force constants in VASP, 4 runs (100 atoms): 443 to 735 s each on 16 vCPUs (AMD EPYC, Intel Xeon).", "r²SCAN+rVV10 elastic constants in VASP, 6 runs (100 atoms): 684 to 1,395 s each on 16 vCPUs (AMD EPYC, Intel Xeon).", "HSE06 levels in VASP, 4 runs (100 atoms): 178 to 234 s each on 16 vCPUs (AMD EPYC, Intel Xeon).", "r²SCAN optical spectrum in VASP, 4 runs (100 atoms): 435 to 684 s each on 16 vCPUs (AMD EPYC, Intel Xeon)."]}